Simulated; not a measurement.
{"step": "Al(C2H5)3* → Al(C2H5)2* + C2H5*", "covered_by": "Al*, 19 in the cell, or 16.4 a nm²", "face": "Al₃Sc(111)", "about": "Part of a network of reactions for the thermal atomic layer deposition of Al3Sc on itself. The slab was cut from the crystal at rev-vdW-DF2's lattice (a = 4.094 Å), and is 7.3 Å thick, with its lowest 50% of atoms held and Al and Sc outermost. In rev-vdW-DF2 it had the lowest surface energy of 9 endings of 5 low-index faces that aren't polar, each in its smallest cell, at chemical potentials midway between those of the film's equilibria with its two neighbouring solids. In rev-vdW-DF2's tests of this slab with Cl, CO and an adatom, a finer k-mesh than the energies' moved an energy of adsorption by up to 0.03 eV (2.3%), a wider cell (where the site was the same) by 0.04 eV (2.8%), and more held layers by 0.11 eV (7.6%), where the percentages are of those energies' mean size.", "method": "Plane-wave PAW DFT in our DFT code. rev-vdW-DF2 made the structures and vibrations, from starts that learned potentials proposed, and r²SCAN+rVV10, optB88-vdW and RPBE are single points on those structures. optB88-vdW is close kin to rev-vdW-DF2, so their agreement shows little. RPBE has no dispersion, so it binds large fragments too weakly, to the slab and to each other. A star marks what is adsorbed. Energies are electronic, with no zero-point energy unless they say so. PET-MAD ran with D3 dispersion. The slab is Al48Sc16, with its lowest 32 atoms held, in a cell of 1.16 nm² by 27.5 Å, with a dipole correction. Its k-mesh is 2×2 shifted for structures and 3×3 shifted for energies, which are extrapolated from a Gaussian smearing of 0.2 eV. Each energy had a search for lower electronic states. rev-vdW-DF2's also tested for a magnet, and the other methods have spin only where it found one. In a bond or a structure the slab's atoms are marked (s) and the layer's (l), and z is from the slab's highest atom under the layer alone. Atoms count as bonded within 1.22 times the sum of their covalent radii plus 0.1 Å, and hollows of different stacking aren't told apart. Wavenumbers are with the slab held still, so by the reduced mass the stretch of a bond to one of its atoms is too low, by up to about half where that atom is much the lighter. The layer is held still too, so the stretch of a heavy atom's bond to one of its light atoms can be several times too low. The layer serves as the surface. Its atoms stay near their places in the lowest arrangement found in which all touch the slab, and none of the slab's moves by over about 1.8 Å. Each energy is taken against that layer alone. Whatever the equation names is added to the whole layer. Whether such a layer would form, or last at a process's temperature, isn't tested here. Each reactant and product is at its lowest found, in a cell of its own with the whole layer.", "the_layer_alone_in_rev-vdW-DF2": {"copies_by_their_bonds": {"Al to 2 Al and 1 Sc": 5, "Al to 1 Al": 5, "Al to 1 Al and 1 Sc": 4, "Al to 1 Sc": 2, "Al to 3 Al": 2, "Al to 2 Al": 1}, "contacts_of_bonding_length_between_copies": {"Al–Al": 57}}, "search": "The learned potential PET-MAD began 18 scans and 40 guesses with the bonds half made, and refined the lowest. DFT tried 3 of its lowest paths, and a lower one may exist. Moves between sites are taken to be faster than the step.", "known_errors": ["Against 15 barriers of small molecules on Ru, Rh, Ir and NiAl, derived from measurements (three are those of functionals that match molecular beams, one of them RPBE), the mean absolute error was 0.41 eV (46% of the mean size) in rev-vdW-DF2, 0.50 (55%) in r²SCAN+rVV10, 0.35 (39%) in optB88-vdW and 0.16 (18%) in RPBE. On average rev-vdW-DF2 put the 7 from the gas 0.56 eV (77%) too low, the 5 splittings on the surface 0.29 eV (31%) too low and the 3 recombinations 0.28 eV (22%) too high. In rev-vdW-DF2, 29 differences between them of over 0.2 eV (0.87 on average) were 58% off, and 86% had the right sign. So rev-vdW-DF2 missed our pass mark (0.2 eV and 25%, with differences under 50% off and 85% right in sign). RPBE met it. Trends between faces are barely tested. No measured case had a halogen, a precursor or a large ligand, or was on Mo or a silicide.", "In all 26 whole reactions that were checked against tabulated enthalpies (of metal halides, carbonyls and RuO₄), all four methods put the way from the gaseous precursor to the film too far uphill, by a mean 1.6 to 1.9 eV a molecule (47% to 57% of the mean size). Their spread doesn't show this error, and how it's shared among the steps is unknown.", "That check is of clean faces. Among spectators only two values were checked, water's binding among O on Ru and CO's barrier to burning among O on Rh (with 0.44 of a layer, against the measured 0.5), and the mean absolute error was 0.18 eV (20% of the mean size) in rev-vdW-DF2, 0.33 (37%) in r²SCAN+rVV10, 0.18 (21%) in optB88-vdW and 0.27 (30%) in RPBE. These are too few for a pass.", "A lower arrangement may exist. A fragment that is no step's reactant has seldom had such a start.", "Of 161 random states and tops on covered faces, a search twice as long from another seed found one lower by over 0.1 eV for 29 (18%), by 1.12 eV at most, and only a higher one for 25. It found one for 1 of the 2 that had none.", "In 14 random cases with no spin in the narrower cells, VASP's r²SCAN+rVV10 gave the saddles' heights over their two ends within 0.008 eV of this program's on average (1.0% of their mean size), and 0.04 eV at worst."], "outcome": "The top is a saddle that was converged on DFT's forces, with a negative curvature along its mode. DFT relaxations from its two sides gave the structures before and after it. Those could stop at 0.05 eV/Å, so either may be a shelf and no true minimum.", "top_above_the_reactants_eV": {"covered": {"rev-vdW-DF2": 0.26, "r²SCAN+rVV10": 0.16, "optB88-vdW": 0.36, "RPBE": 0.27, "range": "0.20 eV, 76% of their mean size (0.20 eV without RPBE)"}, "clean": {"rev-vdW-DF2": 0.18, "r²SCAN+rVV10": 0.13, "optB88-vdW": 0.21, "RPBE": 0.24}}, "top_above_the_free_molecule_eV": {"covered": {"rev-vdW-DF2": -1.2, "r²SCAN+rVV10": -1.31, "optB88-vdW": -1.23, "RPBE": -0.09, "range": "1.22 eV, 127% of their mean size (0.11 eV without RPBE)", "signs": "agree"}, "clean": {"rev-vdW-DF2": -1.25, "r²SCAN+rVV10": -1.34, "optB88-vdW": -1.27, "RPBE": 0.19}}, "rise_of_the_top_from_the_clean_face_eV": {"rev-vdW-DF2": 0.05, "r²SCAN+rVV10": 0.03, "optB88-vdW": 0.04, "RPBE": -0.28, "range": "0.33 eV, of values near zero (0.02 eV without RPBE)", "signs": "differ, but only by RPBE's"}, "rates": {"about": "By transition-state theory, at kT/h over the highest in free energy of the top and the two sides, with no tunnelling, diffusion or count of equivalent paths. Where two fragments meet, a constant is per site, and is to be multiplied by both coverages. The adsorbate's atoms vibrate harmonically on a rigid slab, with imaginary modes and those under 50 cm⁻¹ raised to that, which understates the entropy of what is loosely bound. They leave out the layer's own vibrations and the entropy of its arrangements. The products apart have no energy here, so no rise to them is counted.", "°C": [200, 300, 400], "forward": {"rev-vdW-DF2_zero_point_change_to_the_top_eV": -0.01, "rev-vdW-DF2_prefactor_over_the_top_at_300_°C_per_s": "5.6e+12", "log10_rate_constant_per_s": {"rev-vdW-DF2": [10.0, 10.5, 10.9], "r²SCAN+rVV10": [11.1, 11.4, 11.6], "optB88-vdW": [8.9, 9.6, 10.1], "RPBE": [10.0, 10.5, 10.8], "range": [2.2, 1.8, 1.5], "range_without_RPBE": [2.2, 1.8, 1.5]}}, "from_the_gas": {"about": "Of an ideal gas that is trapped at every collision, and then either leaves or takes this step, on 15 sites a nm².", "collisions_per_site_and_s_at_10_Pa": [7600.0, 6900.0, 6300.0], "log10_chance_per_collision": {"rev-vdW-DF2": [0.0, 0.0, 0.0], "r²SCAN+rVV10": [0.0, 0.0, 0.0], "optB88-vdW": [0.0, 0.0, 0.0], "RPBE": [-5.2, -5.2, -5.1], "range": [5.2, 5.2, 5.1], "range_without_RPBE": [0.0, 0.0, 0.0]}}}, "in_rev-vdW-DF2": {"apart": {"Al(C2H5)3*": "Al to 2 Al; C to 1 Al"}, "along_the_path": {"before": {"eV_against_the_top_on_the_structures_mesh": -0.04, "parting_Al1–C16_Å": 2.3, "bonded": "Al to 3 Al; C to 1 Al"}, "top": {"eV_against_the_top_on_the_structures_mesh": 0.0, "parting_Al1–C16_Å": 2.82, "bonded": "Al to 3 Al; C to 1 Al"}, "after": {"eV_against_the_top_on_the_structures_mesh": -0.31, "parting_Al1–C16_Å": 4.94, "bonded": "Al to 2 Al; C to 1 Al"}}, "at_the_top": {"bonds_to_the_slab_Å": {"Al1–Al(l)": [2.78, 2.88, 2.95], "C16–Al(l)": [2.05]}, "own_bonds_Å": {"Al1–C2": 2.0, "C2–C5": 1.54, "Al1–C9": 2.0, "C9–C12": 1.54, "C16–C19": 1.53}, "bader_charge_e": "not given, as its basins were doubtful", "work_function_eV": {"the_layer_alone": 4.2, "with_it": 4.0}, "wavenumbers_cm-1": "59i 36 49 63 68 80 90 100 108 117 138 146 186 199 214 225 246 304 422 505 548 572 601 607 877 895 898 928 935 937 972 974 978 1154 1157 1159 1192 1209 1210 1355 1356 1363 1384 1386 1391 1433 1438 1441 1445 1448 1455 2895 2902 2905 2911 2912 2917 2927 2939 2943 2961 2969 2976 2978 2979 2996", "structure_Å": "Al1 0.00 0.00 4.83; C2 -1.59 -0.65 5.86; H3 -2.39 0.09 5.68; H4 -1.97 -1.59 5.45; C5 -1.31 -0.78 7.36; H6 -0.55 -1.55 7.58; H7 -2.22 -1.07 7.92; H8 -0.96 0.16 7.80; C9 1.21 1.27 5.78; H10 2.07 1.56 5.15; H11 1.64 0.70 6.63; C12 0.50 2.53 6.31; H13 1.18 3.15 6.92; H14 -0.37 2.28 6.94; H15 0.13 3.16 5.49; C16 1.53 -2.31 5.35; H17 1.32 -1.44 6.01; H18 2.63 -2.41 5.43; C19 0.84 -3.55 5.92; H20 1.07 -3.70 6.99; H21 1.15 -4.46 5.39; H22 -0.26 -3.48 5.82; Al(l) 1.00 0.38 2.26; Al(l) -1.14 -1.20 2.46; Al(l) 1.29 -2.18 3.32"}}, "doubts": ["Some of these results are doubtful; see the notes after them."], "notes_on_the_results": {"doubts": ["Al(C2H5)3* moves distant atoms of the slab or the layer by up to 1.34 Å, so its energy may include a change of the face itself.", "In rev-vdW-DF2 1 of 5 starts of Al(C2H5)3* didn't stay as they were. The lowest of those became Al(C2H5)2* + C2H5*, 0.04 eV above the given state, which may be short-lived."]}, "run_times": ["a search for a fragment's layers with the learned potential PET-MAD (84 atoms): 1,716 s on 16 vCPUs (AMD EPYC).", "anneals by molecular dynamics, and relaxations with a learned potential, and not DFT (83 atoms): 96 s on one shared H100.", "relaxations with a learned potential, and not DFT (83 atoms): 1 s on one shared H100.", "rev-vdW-DF2 relaxation of a slab in our DFT code, 5 runs (83 atoms): 60 to 141 s each on 16 vCPUs (AMD EPYC, Intel Xeon).", "rev-vdW-DF2 single point on a slab in our DFT code, with a search for lower electronic states, 4 runs (83 to 105 atoms): 43 to 574 s each on 16 vCPUs (AMD EPYC, Intel Xeon).", "a search for a fragment's poses with the learned potential PET-MAD (105 atoms): 2,314 s on 16 vCPUs (AMD EPYC).", "a search for a step's saddles with the learned potential PET-MAD (105 atoms): 1,862 s on 16 vCPUs (Intel Xeon).", "rev-vdW-DF2 search for a saddle and its ends in our DFT code, with the learned potential PET-MAD choosing the steps (105 atoms): 2,728 s on 16 vCPUs (Intel Xeon).", "r²SCAN+rVV10 single point on a slab in our DFT code, with a search for lower electronic states, 2 runs (83 to 105 atoms): 122 to 146 s each on 16 vCPUs (AMD EPYC, Intel Xeon).", "optB88-vdW single point on a slab in our DFT code, with a search for lower electronic states, 2 runs (83 to 105 atoms): 38 to 40 s each on 16 vCPUs (AMD EPYC).", "RPBE single point on a slab in our DFT code, with a search for lower electronic states, 2 runs (83 to 105 atoms): 27 to 32 s each on 16 vCPUs (AMD EPYC).", "rev-vdW-DF2 force constants of an adsorbate by finite differences in our DFT code, 4 runs (105 atoms): 356 to 1,111 s each on 16 vCPUs (AMD EPYC, Intel Xeon)."]}